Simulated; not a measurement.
{"formula": "Cs5Ce2F12", "space_group": "C2/m", "property": "magnetic ground state among collinear orders", "method": {"name": "r²SCAN+U (U = 1 eV on Ce)", "program": "dft", "known_error": "On oxides and halides of Ce and uranium we have tested it on only two measured magnets, which are too few to give its error."}, "notes": ["The moments are spins alone, and a site's is that within a sphere whose radius is about 0.4 of its atom's shortest bond.", "The polarisation is averaged over about 0.1 eV.", "The electrons with a U may settle in several states, and this is the lowest that a search found in this cell. The moment on Ce is the spin alone, without the orbital moment, which opposes the spin and is usually larger."], "caution": "Some of these results are doubtful; see the notes after them.", "structure": {"cell": {"a": 14.196, "b": 8.219, "c": 7.957, "beta": 115.92}, "sites": [["Cs", "2a", 0, 0, 0], ["Cs", "4i", 0.2446, 0, 0.4603], ["Cs", "4i", 0.3538, 0, 0.9758], ["Ce", "4h", 0, 0.2492, 0.5], ["F", "4i", 0.0195, 0, 0.3632], ["F", "4i", 0.4135, 0, 0.3632], ["F", "8j", 0.0578, 0.3015, 0.2758], ["F", "8j", 0.17, 0.2005, 0.6978]], "relaxed_in": "r²SCAN+U (U = 1 eV on Ce)", "starting_structure": "a calculated one from the Alexandria database"}, "values": {"magnetic_order": "ferromagnetic", "kind_of_order_is_decided_in_this_method": false, "net_moment_μB_per_formula_unit": 1.0, "magnetisation_T": 0.028, "site_moments_μB": {"Ce": 0.49}, "spin_polarisation_at_fermi_level_percent": 100, "whole_band_gap_of_the_insulating_spin_eV": 4.82, "list_of_orders": [{"order": "spins opposed in none of the Ce–Ce pairs at 4.10 Å, none at 4.12 Å, all at 7.10 Å and none at 7.96 Å", "energy_meV_per_magnetic_atom": -0.2}, {"order": "spins opposed in none of the Ce–Ce pairs at 4.10 Å, none at 4.12 Å, all at 7.10 Å and all at 7.96 Å", "energy_meV_per_magnetic_atom": -0.1}, {"order": "spins opposed in none of the Ce–Ce pairs at 4.10 Å, none at 4.12 Å, none at 7.10 Å and all at 7.96 Å", "energy_meV_per_magnetic_atom": 0.0}, {"order": "parallel spins", "energy_meV_per_magnetic_atom": 0}, {"order": "spins opposed in all of the Ce–Ce pairs at 4.10 Å, none at 4.12 Å, half at 7.10 Å and all at 7.96 Å", "energy_meV_per_magnetic_atom": 3.6}]}, "ground_state": {"method": "r²SCAN+U", "program": "dft", "energy_above_hull_meV_per_atom": 11}, "notes_on_the_results": {"notes": ["By their coarse meshes of k-points, the list's energies can be several meV off.", "The crystal's relaxation moved far from the starting structure.", "The magnetic order is undecided, since the lowest states are too close to rank with confidence. One of them has opposed spins and no net moment, and the values are for another.", "This is the lowest state found from 18 collinear starts. The list's distances and energies, per Ce, are from rougher runs with fewer k-points, on the structure relaxed from parallel spins. With the full k-points, and relaxed only where that promised a gain, the best other state lies within 0.1 meV per Ce of it. The list leaves out further states, from +1.9 up.", "It is a half-metal, with its gap in the minority spin.", "The crystal comes out as a metal with its U, which suits insulators: a U favours moments, and an order of charges or orbitals that would open a gap can be missed."]}}